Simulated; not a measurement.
{"formula": "TlPb2PuCl8", "space_group": "P2/m", "property": "orbital make-up of the electronic states", "method": {"name": "r²SCAN+U (U = 1 eV on Pu), with Löwdin's projections of the states", "program": "dft", "known_error": "We haven't tested it with a U on an f shell, and without a U another choice of orbitals often changes a share by 10 to 60% of itself, and typically moves a centre by 0.1 eV, or by 0.3 for an early metal's d and 0.7 for a metal's p."}, "notes": ["The DFT code projects the states on free atoms' orbitals, made orthogonal by Löwdin's method, and our own script averages over energy, so counts and shares are approximate.", "A shell's centre is the mean energy of the middle 80% of its filled states, over all its element's atoms, and its marks are the means around their 10% and 90% points. Its count includes its share of the bonds, so a formally empty shell has one too.", "Energies are from the valence-band top, and states are counted down to −12 eV, or −17 for Tl 6s, Tl 6p, Pb 6s, Pb 6p, Pu 6d and Cl 3p. A shell may have gaps between its marks, so its centre is a mean and needn't be a level. Weight in a distant band can pull a mark far out, and the centre too.", "The U lowers the filled states of the shell that it acts on and raises the empty ones, so these figures depend on its size.", "In reality the 5f states of Pu are much changed by spin–orbit coupling and by correlation, which are left out, so their figures are only a rough guide.", "The shares of the highest filled and the lowest empty state are means over any states that are degenerate with them. Those within 0.3 eV can differ, since a flatter band nearby can outweigh that state.", "The rest of the states lies in shells that aren't named, such as most elements' outer s, or in no orbital, as between the atoms. Most metals' empty p shells aren't projected on, so their neighbours' counts and shares take in part of that weight.", "The d shell of Pu is wide enough to take in part of the neighbours' states, so its weight in the filled states can be too high.", "These states are calculated without spin–orbit coupling, which would split Pb 6p and Tl 6p.", "The remaining notes are on the crystal's structure and ground state.", "Without spin–orbit coupling, the gap in r²SCAN+U of a compound of Pb, Bi or Po can be far wider than the real one, as it is in PbTe and Bi₂Te₃.", "With spin–orbit coupling a gap in r²SCAN+U is usually too narrow, so it needn't be nearer the real one than the gap without.", "r²SCAN+U can choose the wrong magnetic order, or give one to a crystal that really has none."], "caution": "The crystal's structure or ground state is in some doubt; see the notes after the results.", "structure": {"cell": {"a": 6.641, "b": 8.926, "c": 6.745, "beta": 90.76}, "sites": [["Tl", "1a", 0, 0, 0], ["Pb", "2l", 0.5, 0.2471, 0.5], ["Pu", "1b", 0, 0.5, 0], ["Cl", "2m", 0.2686, 0, 0.6236], ["Cl", "2n", 0.2437, 0.5, 0.6676], ["Cl", "4o", 0.2462, 0.282, 0.1487]], "relaxed_in": "r²SCAN+U (U = 1 eV on Pu)", "starting_structure": "a calculated one from the Alexandria database"}, "values": {"filled_shells": {"Tl 6s": {"electrons_per_atom": 2.0, "centre_eV": -3.35, "lower_mark_eV": -4.9, "upper_mark_eV": -0.9}, "Tl 6p": {"electrons_per_atom": 0.7, "centre_eV": null, "lower_mark_eV": null, "upper_mark_eV": -2.1}, "Pb 6s": {"electrons_per_atom": 2.0, "centre_eV": -6.84, "lower_mark_eV": -8.2, "upper_mark_eV": -1.4}, "Pb 6p": {"electrons_per_atom": 1.2, "centre_eV": null, "lower_mark_eV": null, "upper_mark_eV": -2.6}, "Pu 6d": {"electrons_per_atom": 1.7, "centre_eV": null, "lower_mark_eV": null, "upper_mark_eV": -2.2}, "Pu 5f": {"electrons_per_atom": 5.2, "centre_eV": -0.59, "lower_mark_eV": -2.3, "upper_mark_eV": 0.0}, "Cl 3p": {"electrons_per_atom": 5.4, "centre_eV": -2.59, "lower_mark_eV": -3.8, "upper_mark_eV": -1.6}}, "shares_within_0.3_eV_of_the_valence_band_top_percent": {"Pu 5f": 90, "Cl 3p": 8, "Tl 6s": 1, "the rest": 1}, "shares_within_0.3_eV_of_the_conduction_band_bottom_percent": {"Pu 5f": 92, "Cl 3p": 5, "Pb 6p": 1, "the rest": 2}, "shares_of_the_highest_filled_state_percent": {"Pu 5f": 96, "Cl 3p": 3, "the rest": 1}, "shares_of_the_lowest_empty_state_percent": {"Pu 5f": 92, "Pb 6p": 4, "Cl 3p": 3, "the rest": 2}, "other_spins_edge_below_the_valence_band_top_eV": 0.67, "other_spins_edge_above_the_conduction_band_bottom_eV": 1.01, "top_and_bottom_have_opposite_spins": false}, "ground_state": {"method": "r²SCAN+U", "program": "dft", "energy_above_hull_meV_per_atom": 58, "magnetic_order": "ferromagnetic", "kind_of_order_is_decided_in_this_method": false}, "notes_on_the_results": {"notes": ["Part of Tl 6p lies far down, among the s bands, which pull its lower mark down to −14.9 eV, and can pull its centre too, which comes out at −5.13 eV, so neither is given as a value.", "Part of Pb 6p lies far down, among the s bands, which pull its lower mark down to −14.8 eV, and can pull its centre too, which comes out at −4.87 eV, so neither is given as a value.", "Part of Pu 6d lies far down, among the s bands, which pull its lower mark down to −14.9 eV, and can pull its centre too, which comes out at −5.78 eV, so neither is given as a value.", "The remaining notes are on the crystal's structure and ground state.", "The ground state's moments on plutonium are the spins alone, without the orbital moments that spin–orbit coupling brings. The real moments on plutonium, and their order, may be quite different, or they may vanish.", "The magnetic order is undecided, since the lowest states are too close to rank with confidence.", "The electrons with a U may settle in several states, and this is the lowest that a search found in this cell."]}, "run_times": {"this_property": ["r²SCAN+U single point with density of states (12 atoms, 48 k-points, 567-point k-mesh for the density of states, spin-polarised): 78 s on 16 vCPUs (Intel Xeon)."]}}